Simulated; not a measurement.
{"formula": "TiB2", "space_group": "P6/mmm", "property": "the elastic constants, and the bulk, shear and Young's moduli", "method": {"name": "small strains, starting from the crystal as relaxed in PBE", "program": "our DFT code", "run_in": "PBE", "as_run": ["Our DFT code strained the relaxed crystal, in PBE."], "in_general": "The cell is strained slightly along each independent direction, its atoms are relaxed, and the elastic constants are read from the stresses, in the ground state's own method and magnetic order. The moduli are Hill's means for a dense polycrystal at 0 K. They say how a perfect crystal gives at first, and nothing of when it yields or breaks. Our DFT code, VASP or ABINIT gives the forces and stresses, and our own scripts fit the constants to them. Outside our DFT code they also relax the atoms, and they correct VASP's stress for its cutoff."}, "notes": ["Our DFT code strained the relaxed crystal, in PBE."], "values": {"bulk_modulus_in_GPa": 253, "shear_modulus_in_GPa": 256, "Young's_modulus_in_GPa": 574}, "structure": {"cell": {"a": 3.032, "c": 3.224}, "sites": [["Ti", "1a", 0, 0, 0], ["B", "2d", "1/3", "2/3", 0.5]], "relaxed_in": "PBE", "starting_structure": "a measured one from the Crystallography Open Database"}, "notes_on_the_results": {"notes": ["Elastic constants in GPa (atoms relaxed under strains of about 2%, x along a and y in the plane of a and b): C₁₁ = 648, C₁₂ = 68.9, C₁₃ = 105, C₃₃ = 448, C₄₄ = 258.", "A polycrystal, by Hill's mean: bulk modulus 253 GPa, shear modulus 256 GPa, Young's modulus 574 GPa, Poisson's ratio 0.12."]}, "run_times": {"this_calculation": ["Our DFT code, PBE relaxation in a fixed cell for the elastic constants, 2 runs (3 atoms, 13,248 k-points, 1 step): 3 s each on 4 vCPUs (AMD EPYC).", "Our DFT code, PBE relaxation in a fixed cell for the elastic constants, 2 runs (3 atoms, 13,248 k-points, 3 steps): 10 to 14 s each on 16 vCPUs (AMD EPYC).", "Together these used 6.8 vCPU-minutes."]}}